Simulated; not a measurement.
{"formula": "CsCdNpSe3", "space_group": "Cmcm", "property": "orbital make-up of the electronic states", "method": {"name": "r²SCAN+rVV10, with Löwdin's projections of the states", "program": "our DFT code", "known_error": "In our tests on 61 crystals, our DFT code and VASP agreed within 0.05 eV on a centre and 1 point on a share nine times in ten, but another choice of orbitals often changes a share by 10 to 60% of itself, and typically moves a centre by 0.1 eV, or by 0.3 for an early metal's d and 0.7 for a metal's p."}, "notes": ["Our DFT code projects the states on free atoms' orbitals, made orthogonal by Löwdin's method, and our own script averages over energy, so counts and shares are approximate.", "A shell's centre is the mean energy of the middle 80% of its filled states, over all its element's atoms, and its marks are the means around their 10% and 90% points. Its count includes its share of the bonds, so a formally empty shell has one too.", "In our tests against measurement (in arXiv:1505.05245 and arXiv:2007.11150), r²SCAN put the d states of Zn and Cd 1.6 to 3.2 eV too high.", "Energies are from the valence-band top, and states are counted down to −12 eV, or −17 for Cs 5p, Cd 4d, Np 6d and Se 4p. A shell may have gaps between its marks, so its centre is a mean and needn't be a level. Weight in a distant band can pull a mark far out, and the centre too.", "In reality the 5f states of Np are much changed by spin–orbit coupling and by correlation, which are left out, so their figures are only a rough guide.", "The shares of the highest filled and the lowest empty state are means over any states that are degenerate with them. Those within 0.3 eV can differ, since a flatter band nearby can outweigh that state.", "The rest of the states lies in shells that aren't named, such as most elements' outer s, or in no orbital, as between the atoms. At the lowest empty state it is so large that the named shells are a poor description. Most metals' empty p shells aren't projected on, so their neighbours' counts and shares take in part of that weight.", "The empty d shell of Cs isn't projected on, so the other atoms' shares take in part of that weight.", "The d shell of Np is wide enough to take in part of the neighbours' states, so its weight in the filled states can be too high.", "These states are calculated without spin–orbit coupling, which would split Cs 5p and Se 4p.", "The remaining notes are on the crystal's structure and ground state.", "A partly filled 5f shell has several states in r²SCAN, and a calculation can end in one that is up to 0.1 eV per atom above the lowest, with another gap and another ranking of the magnetic orders.", "The ground state's moments on neptunium are the spins alone, without the orbital moments that spin–orbit coupling brings. The real moments on neptunium, and their order, may be quite different, or they may vanish.", "r²SCAN puts the filled 5f levels of neptunium too high and the empty ones too low, so the real gap may be much wider than r²SCAN's.", "With spin–orbit coupling a gap in r²SCAN+rVV10 is usually too narrow, so it needn't be nearer the real one than the gap without.", "r²SCAN+rVV10 can choose the wrong magnetic order, or give one to a crystal that really has none."], "caution": "The crystal's structure or ground state is in some doubt; see the notes after the results.", "values": {"filled_shells": {"Cs 5p": {"electrons_per_atom": 6.0, "centre_eV": -9.24, "lower_mark_eV": -9.6, "upper_mark_eV": -9.1}, "Cd 4d": {"electrons_per_atom": 10.0, "centre_eV": -9.43, "lower_mark_eV": -9.6, "upper_mark_eV": -9.2}, "Np 6d": {"electrons_per_atom": 2.0, "centre_eV": null, "lower_mark_eV": null, "upper_mark_eV": -2.5}, "Np 5f": {"electrons_per_atom": 4.2, "centre_eV": -0.7, "lower_mark_eV": -1.9, "upper_mark_eV": -0.3}, "Se 4p": {"electrons_per_atom": 4.8, "centre_eV": -2.95, "lower_mark_eV": -4.7, "upper_mark_eV": -2.0}}, "shares_within_0.3_eV_of_the_valence_band_top_percent": {"Np 5f": 77, "Se 4p": 19, "Np 6d": 2, "the rest": 2}, "shares_within_0.3_eV_of_the_conduction_band_bottom_percent": {"Np 5f": 78, "Np 6d": 9, "Se 4p": 3, "the rest": 9}, "shares_of_the_highest_filled_state_percent": {"Np 5f": 75, "Se 4p": 24, "the rest": 1}, "shares_of_the_lowest_empty_state_percent": {"Se 4p": 14, "Np 6d": 6, "the rest": 80}, "other_spins_edge_below_the_valence_band_top_eV": 1.63, "other_spins_edge_above_the_conduction_band_bottom_eV": 0.04, "top_and_bottom_have_opposite_spins": false}, "structure": {"cell": {"a": 4.356, "b": 15.743, "c": 11.317}, "sites": [["Cs", "4c", 0, 0.2575, 0.25], ["Cd", "4c", 0, 0.5417, 0.25], ["Np", "4a", 0, 0, 0], ["Se", "4c", 0, 0.9397, 0.25], ["Se", "8f", 0, 0.3769, 0.55]], "relaxed_in": "r²SCAN+rVV10", "starting_structure": "a calculated one from the Alexandria database"}, "ground_state": {"method": "r²SCAN+rVV10", "program": "our DFT code", "energy_above_hull_meV_per_atom": 0, "magnetic_order": "ferromagnetic", "kind_of_order_is_decided_in_this_method": false}, "notes_on_the_results": {"notes": ["Part of Np 6d lies far down, among the s bands, which pull its lower mark down to −13.2 eV, and can pull its centre too, which comes out at −4.59 eV, so neither is given as a value.", "The highest energy at which Cs 5p holds most of the states is −8.99 eV, and the next band begins 3.00 eV above that.", "The remaining notes are on the crystal's structure and ground state.", "The magnetic order is undecided, since the lowest states are too close to rank with confidence."]}, "run_times": {"this_property": ["Our DFT code, r²SCAN+rVV10 single point with density of states (12 atoms, 108 k-points, 845-point k-mesh for the density of states, spin-polarised): 3.6 min on 16 vCPUs (Intel Xeon)."]}}